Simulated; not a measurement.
{"formula": "U3Ni3Sb4", "space_group": "I-43d", "property": "relaxed structure and formation energy", "method": {"name": "r²SCAN", "program": "dft", "known_error": "On compounds of Pa to Cm in our tests, with or without rVV10, it missed over 50 measured formation enthalpies by 0.07 to 0.08 eV per atom and 147 volumes by 2.2% on average."}, "notes": ["A learned potential took the relaxation's first steps, and DFT finished it. No distortion of lower symmetry was looked for, except any that an order of spins or orbitals brings, so the crystal may be unstable against one.", "The values with spin–orbit coupling rest on a further run, with no atom moved and the spins started along c. All the others leave it out. With Pa to Cm we haven't tested the coupling's effect on the formation energy, which can differ much between functionals.", "The hull is built from a list of measured and predicted phases of these elements, in the same method. Most of those were relaxed by a learned potential and then loosely by DFT, which in a few left the potential's cell as it was.", "In our tests the cohesive energies of 22 transition metals missed by 0.4 eV per atom on average, and a compound carries its elements' errors in proportion.", "In our tests the cohesive energies of Th to Cm missed by up to 1 eV per atom.", "Our list of phases has no other structure of this formula, so none was compared.", "A partly filled 5f shell has several states in r²SCAN, and a calculation can end in one that is up to 0.1 eV per atom above the lowest, with another gap and another ranking of the magnetic orders.", "The moments on uranium are the spins alone, without the orbital moment, which opposes the spin and is usually as large or larger. The real moments on uranium, and their order, may be quite different, or they may vanish.", "Uranium has no stable isotope, so this crystal is radioactive.", "Its band edges weren't searched for again with spin–orbit coupling, so its gap with that may be too wide. Its two gaps alone don't show whether spin–orbit coupling has inverted the bands.", "r²SCAN can choose the wrong magnetic order, or give one to a crystal that really has none."], "caution": "Some of these results are doubtful; see the notes after them.", "values": {"formation_energy_eV_per_atom": -0.648, "energy_above_hull_meV_per_atom": 0, "cohesive_energy_eV_per_atom": 4.7, "band_gap_eV": 0.13, "gap_is_direct": true, "least_direct_gap_eV": 0.13, "density_g_per_cm3": 10.9, "volume_Å3_per_atom": 20.99, "magnetic_order": "ferromagnetic", "kind_of_order_is_decided_in_this_method": false, "net_moment_μB_per_formula_unit": 6.0, "formation_energy_with_spin_orbit_eV_per_atom": -0.655, "band_gap_with_spin_orbit_eV": 0.12, "dimensions_of_bonding": 3, "is_polar": false, "nearest_neighbours_Å": {"Ni–Sb": 2.63, "U–Ni": 2.89}, "neighbours": {"U": "4 Ni at 2.89 Å and 8 Sb (4 at 3.24 and 4 at 3.29 Å)", "Ni": "4 Sb at 2.63 Å and 4 U at 2.89 Å", "Sb": "3 Ni at 2.63 Å and 6 U (3 at 3.24 and 3 at 3.29 Å)"}, "shortest_distances_of_other_pairs_Å": {"Sb–Sb": 3.54}, "lowest_mixture_of_other_formulas": [{"formula": "UNiSb", "space_group": "P6_3/mmc", "share_of_atoms": 0.6, "formation_energy_eV_per_atom": -0.557, "structure_is_by_analogy": true}, {"formula": "UNiSb2", "space_group": "P4/nmm", "share_of_atoms": 0.4, "formation_energy_eV_per_atom": -0.536, "structure_is_from": "the Materials Project"}], "energy_above_that_mixture_meV_per_atom": -100}, "measured": ["The measured Weiss temperature is −99 K (quoted by Klimczuk et al., arXiv:0804.0393, 2008).", "The measured effective moment of the f ion is 3.65 μB (quoted by Klimczuk et al., arXiv:0804.0393, 2008).", "Measured: band gap 0.27 eV (Y3Au3Sb4 type, polycrystal, thermal gap from exp(Eg/2kT) above about 230 K, resistivity and Hall effect).", "Measured: band gap 0.27 eV (Y3Au3Sb4 type, polycrystal, thermal gap from exp(Eg/2kT) fit above about 230 K, resistivity and Hall effect)."], "structure": {"cell": {"a": 9.433}, "sites": [["U", "12a", 0.375, 0, 0.25], ["Ni", "12b", 0.875, 0, 0.25], ["Sb", "16c", 0.0809, 0.0809, 0.0809]], "relaxed_in": "r²SCAN", "before_relaxation": {"source": "a calculated one from the Materials Project", "space_group": "I-43d", "cell": {"a": 9.419}, "sites": [["U", "12a", 0.375, 0, 0.25], ["Ni", "12b", 0.875, 0, 0.25], ["Sb", "16c", 0.0818, 0.0818, 0.0818]]}}, "notes_on_the_results": {"notes": ["Another state ties with parallel spins, which are shown by convention.", "The formation energy is relative to α-U, ferromagnetic fcc Ni and rhombohedral Sb.", "The relaxed crystal is itself among the listed phases, one from the Materials Project, and the Materials Project or the COD lists a sample in its space group.", "The magnetic order is undecided, since the lowest states are too close to rank with confidence.", "A distortion to a lower symmetry strains the crystal by up to 0.4% and shifts atoms by up to 0.02 Å, which is averaged out in the structure that is given.", "The band gap is direct, at a point near k = (0.12, 0.12, 0.01). Both edges of the gap belong to the majority spin. Here k is in the reciprocal axes of the conventional cell.", "Without spin–orbit coupling, a narrow gap in r²SCAN of a compound of Sb, Te, Hg or Tl can be too wide as well as too narrow."]}, "run_times": {"relaxation_and_ground_state": ["r²SCAN single point, 6 runs (20 atoms): from 47 s (4×4×4 k-mesh, light settings) to 8.9 min (4×4×4 k-mesh, spin-polarised, light settings) on 4 vCPUs, summing to 27 min.", "r²SCAN single point, 11 runs (spin-polarised): from 2.5 min (20 atoms, 4×4×4 k-mesh, light settings) to 34 min (40 atoms, 54 k-points) on 16 vCPUs, summing to 2.5 h.", "r²SCAN single point, 5 runs (spin-polarised): from 27 min to 80 min (both of those: 40 atoms, 32 k-points, light settings) on 32 vCPUs, summing to 3.5 h.", "r²SCAN relaxation, 2 runs (20 atoms, spin-polarised): 7.1 min (5×5×5 k-mesh, 5 steps) and 65 min (4×4×4 k-mesh, 6 steps) on 16 vCPUs (AMD EPYC).", "r²SCAN relaxation, 3 runs (40 atoms, spin-polarised): from 81 min (3×3×3 k-mesh, 6 steps) to 3.9 h (54 k-points, 11 steps) on 32 vCPUs, summing to 8.2 h.", "r²SCAN relaxation, with its SCF unconverged, 4 runs (spin-polarised): from 8.9 min (20 atoms, 4×4×4 k-mesh) to 17 min (40 atoms, 54 k-points) on 16 vCPUs, summing to 51 min.", "r²SCAN single point, with its SCF unconverged, 2 runs (40 atoms, 32 k-points, spin-polarised, light settings): 15 to 27 min each on 16 vCPUs.", "r²SCAN single point, with its SCF unconverged (20 atoms, 3×3×3 k-mesh, spin-polarised): 6.1 min on 4 vCPUs (AMD EPYC).", "r²SCAN single point with band energies, 3 runs (20 atoms, 105 k-points, spin-polarised): from 26 min (bands at 17 k-points) to 30 min (bands at 80 k-points) on 16 vCPUs (AMD EPYC), summing to 85 min.", "r²SCAN+SOC single point with band energies, with its SCF unconverged (20 atoms, 3×3×3 k-mesh, bands at 16 k-points): 22 min on 16 vCPUs (AMD EPYC).", "r²SCAN+SOC single point with band energies (20 atoms, 3×3×3 k-mesh, bands at 16 k-points): 77 min on 32 vCPUs (Intel Xeon).", "Together these used 528 vCPU-hours."]}}